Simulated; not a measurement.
{"formula": "Pb0.733Rh0.267Se", "space_group": "Fm-3m", "property": "random alloy", "of": {"alloy": "Pb1-xRhxSe", "x": 0.267}, "method": {"name": "r²SCAN+rVV10 on a special quasirandom cell of 60 atoms, at 0 K and without the entropy of mixing; the gap is HSE06's without spin–orbit coupling, from that cell's highest filled level to its lowest empty one", "program": "The DFT code, and icet 4.0 for the arrangement", "known_error": "We have no test on such magnets, and in our tests on 44 magnetic insulators of 3d metals HSE06 missed the measured gap by 0.7 eV on average."}, "notes": ["The gap is that of one small arrangement, whose outermost levels may lie on a few atoms, so it can differ in a larger cell.", "Without a U, r²SCAN's gap in a compound with moments on an open d shell can be several times too narrow, or missing.", "HSE06 can hold up the moments of an open d shell, and open a false gap in a compound that is really a metal, or make a real gap far too wide.", "Spin–orbit coupling is left out, though it is strong on Rh, and can change or remove the moments, and with them the order and any gap.", "The distances are means over each shared site's 6 nearest atoms in the structure that is given, and leave out any bond that the cell has formed since.", "The formation energy is relative to fcc Pb, fcc Rh and trigonal Se."], "caution": "Some of these results are doubtful; see the notes after them.", "structure": {"cell": {"a": 5.92}, "sites": [[{"Pb": 0.733, "Rh": 0.267}, "4a", 0, 0, 0], ["Se", "4b", 0.5, 0.5, 0.5]], "relaxed_in": "r²SCAN+rVV10", "starting_structure": "one between the relaxed PbSe and RhSe, both begun in the structure of PbSe, which is a measured one from the Crystallography Open Database"}, "values": {"band_gap_eV": 0.55, "mixing_energy_meV_per_atom": 74.4, "interaction_parameter_eV_per_shared_site": 0.76, "formation_energy_eV_per_atom": -0.446, "net_spin_moment_μB_per_atom": 0.03, "mean_sizes_of_spin_moments_in_atomic_spheres_μB": {"Rh": 0.15}, "density_g_per_cm3": 8.33, "volume_Å3_per_atom": 25.74, "volume_above_vegards_law_percent": 2.6, "mean_lengths_of_the_given_structures_bonds_Å": {"Pb–Se": 3.14, "Rh–Se": 2.72}}, "ground_state": {"method": "r²SCAN+rVV10", "program": "dft", "energy_above_hull_meV_per_atom": 161}, "notes_on_the_results": {"notes": ["The cell didn't keep the structure that is given, since its atoms moved up to 1.4 Å from their sites and it was strained by 7%, so its values are those of a distorted form.", "By a learned potential, RhSe would distort in this structure and gain 187 meV per atom. Its energy and volume leave that out, while the alloy's cell was free to distort, so the mixing energy may be too low, and the departure from Vegard's law may be the distortion's.", "Among measured and predicted phases the hull is of PbSe (Fm-3m), Rh2Se3 (Pbcn) and Rh3Pb2Se2 (R-3m), and lies 87 meV per atom below the end members in this structure, from which the mixing energy is taken.", "Neither end member was found to have moments, and the cell was started with parallel spins on Rh. Another cell, which was started without spin, gave a mixing energy of 76.8 meV per atom, at x = 0.267. No other start was tried, so a lower state may exist.", "The structure is the supercell's average, in PbSe's symmetry, and the atoms lie up to 1.37 Å from its sites. A learned potential took the relaxation's first steps, and DFT finished it."]}, "run_times": {"this_property": ["r²SCAN+rVV10 single point, 4 runs (2 atoms): from 3 s (6×6×6 k-mesh, spin-polarised) to 20 s (1,920 k-points) on 4 vCPUs (AMD EPYC), summing to 29 s.", "r²SCAN+rVV10 relaxation (2 atoms, 7×7×7 k-mesh, 4 steps): 10 s on 4 vCPUs (AMD EPYC 7R43).", "r²SCAN+rVV10 single point with band energies, 2 runs (2 atoms, 7×7×7 k-mesh): 3 s (bands at 73 k-points) and 3 s (bands at 3 k-points) on 4 vCPUs (Intel Xeon 6975P-C).", "r²SCAN+rVV10+SOC single point with band energies (2 atoms, 6×6×6 k-mesh, bands at 6 k-points): 4 s on 4 vCPUs (AMD EPYC 9R45).", "r²SCAN+rVV10+SOC single point with density of states (2 atoms, 13×13×13 k-mesh): 9 s on 4 vCPUs (AMD EPYC).", "The learned potential PET-MAD, first guess at the structure, which DFT may not use (2 atoms): 16 s on 4 vCPUs (AMD EPYC).", "r²SCAN+rVV10 single point, 9 runs: from 5 s (2 atoms, 7×7×7 k-mesh, spin-polarised) to 12 s (2 atoms, 1,920 k-points) on 4 vCPUs (Intel Xeon), summing to 67 s.", "r²SCAN+rVV10 single point, 2 runs (60 atoms, 4×4×4 k-mesh): 4.5 min and 4.7 min (spin-polarised) on 16 vCPUs.", "r²SCAN+rVV10 relaxation, 5 runs (2 atoms): from 7 s (10×10×10 k-mesh, 2 steps) to 21 s (9×9×9 k-mesh, spin-polarised, 8 steps) on 4 vCPUs (Intel Xeon), summing to 65 s.", "r²SCAN+rVV10 relaxation, 6 runs: from 5 s (2 atoms, 18×18×18 k-mesh, spin-polarised, 4 steps) to 12 min (60 atoms, 3×3×3 k-mesh, spin-polarised, 4 steps) on 16 vCPUs, summing to 22 min.", "r²SCAN+rVV10 single point with band energies (2 atoms, 11×11×11 k-mesh, bands at 199 k-points): 9 s on 4 vCPUs (Intel Xeon).", "r²SCAN+rVV10 single point with band energies, 4 runs (60 atoms, 4×4×4 k-mesh, spin-polarised): from 15 min (bands at 30 k-points) to 30 min (bands at 81 k-points) on 16 vCPUs (Intel Xeon), summing to 85 min.", "The learned potential PET-OMat, relaxations of the shaken end members, with the choice of their supercell (60 atoms): 2.1 min on 4 vCPUs (AMD EPYC).", "icet and the learned potential PET-OMat, search for a special quasirandom structure, and its relaxation to start DFT from (60 atoms): 52 s on 4 vCPUs (Intel Xeon).", "r²SCAN+rVV10 relaxation, unconverged, 4 runs (60 atoms, 3×3×3 k-mesh, spin-polarised, 6 steps): 6.7 to 19 min each on 16 vCPUs, summing to 60 min.", "HSE06 single point with band energies, 2 runs (60 atoms, 8 k-points, bands at 3 k-points, spin-polarised): 14 to 15 min each on 32 vCPUs (Intel Xeon).", "PBEsol+U single point, 2 runs (60 atoms, 4 k-points, spin-polarised): 31 to 41 s each on 16 vCPUs.", "PBEsol+U search for the lowest filling of the orbitals (60 atoms, 4 k-points, spin-polarised, light settings): 3.5 min on 16 vCPUs (AMD EPYC).", "Together these used 64 vCPU-hours.", "Of these, the runs added for a random alloy's supercell (methods run: r²SCAN+rVV10, a learned potential, HSE06, PBEsol+U) used 64 vCPU-hours.", "A calculation may also rest on runs that weren't added for it.", "Its runs, timed or not, include those on its pure end members."]}}